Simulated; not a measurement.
{"formula": "Ba4TeSe2S", "space_group": "Imma", "property": "infrared spectrum", "method": {"name": "r²SCAN+rVV10, from the harmonic vibrations at Γ and the Born charges, with the response to a field in r²SCAN", "program": "dft", "known_error": "In our tests of r²SCAN on 200 measured infrared and Raman lines of 41 crystals, half of the frequencies were within 1.6% and nine in ten within 7%, soft ones worst, but no intensity was compared with a measurement."}, "notes": ["By symmetry, the optical modes are 4Ag + 2B1g + 3B2g + 3B3g, seen in Raman spectra alone; 11B1u + 8B2u + 8B3u, seen in infrared spectra alone; and 6Au, seen in neither.", "Only a few kinds of bond are examined in naming a mode's motion, so it may also stretch others.", "The lines are at their harmonic, transverse frequencies. Stability away from Γ wasn't calculated. Intensities are areas, averaged over directions and for a mole of the formula as it's written. A relative one has the largest as 100, and is null where symmetry forbids the line. Brackets give the direction of the field that is absorbed. Only the main shares of the kinetic energy are given.", "The values leave out spin–orbit coupling.", "The remaining notes are on the crystal's structure and ground state.", "The gap in r²SCAN+rVV10 is typically 20 to 30% too narrow, by our tests.", "With spin–orbit coupling a gap in r²SCAN+rVV10 is usually too narrow, so it needn't be nearer the real one than the gap without."], "caution": "Some of these results are doubtful; see the notes after them.", "values": {"infrared_active_lines": 27, "strongest_line_cm-1": 99, "its_intensity_km_per_mol": 211, "total_intensity_km_per_mol": 1814, "highest_polar_longitudinal_frequency_cm-1": 197, "lines": [{"frequency_cm-1": 49, "symmetry": "B3u (∥ a)", "relative_intensity": 0, "raman_active": false, "kinetic_energy": "Ba 49%, Te 36%"}, {"frequency_cm-1": 51, "symmetry": "Au", "relative_intensity": null, "raman_active": false, "kinetic_energy": "Ba 59%, Te 23%, Se 17%"}, {"frequency_cm-1": 51, "symmetry": "B2u (∥ b)", "relative_intensity": 3, "raman_active": false, "kinetic_energy": "Ba 67%, Te 17%, Se 15%"}, {"frequency_cm-1": 51, "symmetry": "B1u (∥ c)", "relative_intensity": 0, "raman_active": false, "kinetic_energy": "Ba 57%, Te 25%, Se 16%"}, {"frequency_cm-1": 51, "symmetry": "B3u (∥ a)", "relative_intensity": 3, "raman_active": false, "kinetic_energy": "Ba 66%, Te 17%"}, {"frequency_cm-1": 53, "symmetry": "B2u (∥ b)", "relative_intensity": 0, "raman_active": false, "kinetic_energy": "Ba 82%"}, {"frequency_cm-1": 56, "symmetry": "B3g", "relative_intensity": null, "raman_active": true, "kinetic_energy": "Ba 100%"}, {"frequency_cm-1": 56, "symmetry": "Ag", "relative_intensity": null, "raman_active": true, "kinetic_energy": "Ba 100%"}, {"frequency_cm-1": 60, "symmetry": "B1g", "relative_intensity": null, "raman_active": true, "kinetic_energy": "Ba 100%"}, {"frequency_cm-1": 60, "symmetry": "B2g", "relative_intensity": null, "raman_active": true, "kinetic_energy": "Ba 100%"}, {"frequency_cm-1": 78, "symmetry": "B1u (∥ c)", "relative_intensity": 41, "raman_active": false, "kinetic_energy": "Ba 71%, Te 25%"}, {"frequency_cm-1": 81, "symmetry": "Au", "relative_intensity": null, "raman_active": false, "kinetic_energy": "Ba 77%, Te 17%"}, {"frequency_cm-1": 82, "symmetry": "B1u (∥ c)", "relative_intensity": 0, "raman_active": false, "kinetic_energy": "Ba 79%, Te 18%"}, {"frequency_cm-1": 87, "symmetry": "B1g", "relative_intensity": null, "raman_active": true, "kinetic_energy": "Ba 100%"}, {"frequency_cm-1": 87, "symmetry": "B3g", "relative_intensity": null, "raman_active": true, "kinetic_energy": "Ba 100%"}, {"frequency_cm-1": 89, "symmetry": "B2g", "relative_intensity": null, "raman_active": true, "kinetic_energy": "Ba 100%"}, {"frequency_cm-1": 90, "symmetry": "Ag", "relative_intensity": null, "raman_active": true, "kinetic_energy": "Ba 100%"}, {"frequency_cm-1": 95, "symmetry": "B2u (∥ b)", "relative_intensity": 62, "raman_active": false, "kinetic_energy": "Se 81%, Ba 17%", "motion": "stretches Ba–Se"}, {"frequency_cm-1": 97, "symmetry": "B2u (∥ b)", "relative_intensity": 26, "raman_active": false, "kinetic_energy": "Se 79%, Ba 17%", "motion": "stretches Ba–Se"}, {"frequency_cm-1": 99, "symmetry": "B1u (∥ c)", "relative_intensity": 59, "raman_active": false, "kinetic_energy": "Se 85%", "motion": "stretches Ba–Se"}, {"frequency_cm-1": 99, "symmetry": "B3u (∥ a)", "relative_intensity": 100, "raman_active": false, "kinetic_energy": "Se 70%, Ba 18%", "motion": "stretches Ba–Se"}, {"frequency_cm-1": 100, "symmetry": "Au", "relative_intensity": null, "raman_active": false, "kinetic_energy": "Se 89%", "motion": "stretches Ba–Se"}, {"frequency_cm-1": 103, "symmetry": "B1u (∥ c)", "relative_intensity": 0, "raman_active": false, "kinetic_energy": "Se 77%", "motion": "stretches Ba–Se"}, {"frequency_cm-1": 103, "symmetry": "B3u (∥ a)", "relative_intensity": 0, "raman_active": false, "kinetic_energy": "Te 59%, Se 30%"}, {"frequency_cm-1": 107, "symmetry": "Au", "relative_intensity": null, "raman_active": false, "kinetic_energy": "Se 53%, Te 40%"}, {"frequency_cm-1": 111, "symmetry": "B3u (∥ a)", "relative_intensity": 39, "raman_active": false, "kinetic_energy": "Te 41%, Se 38%"}, {"frequency_cm-1": 113, "symmetry": "B1u (∥ c)", "relative_intensity": 7, "raman_active": false, "kinetic_energy": "Se 42%, Te 37%"}, {"frequency_cm-1": 115, "symmetry": "B2u (∥ b)", "relative_intensity": 5, "raman_active": false, "kinetic_energy": "Te 53%, Se 20%"}, {"frequency_cm-1": 118, "symmetry": "B3g", "relative_intensity": null, "raman_active": true, "kinetic_energy": "Ba 100%"}, {"frequency_cm-1": 118, "symmetry": "Ag", "relative_intensity": null, "raman_active": true, "kinetic_energy": "Ba 100%"}, {"frequency_cm-1": 119, "symmetry": "B1u (∥ c)", "relative_intensity": 34, "raman_active": false, "kinetic_energy": "Te 35%, Se 34%, Ba 22%"}, {"frequency_cm-1": 124, "symmetry": "B2u (∥ b)", "relative_intensity": 92, "raman_active": false, "kinetic_energy": "Se 53%, Ba 35%", "motion": "stretches Ba–Se"}, {"frequency_cm-1": 125, "symmetry": "B3u (∥ a)", "relative_intensity": 83, "raman_active": false, "kinetic_energy": "Se 54%, Ba 38%", "motion": "stretches Ba–Se"}, {"frequency_cm-1": 128, "symmetry": "B3u (∥ a)", "relative_intensity": 8, "raman_active": false, "kinetic_energy": "Ba 44%, Se 42%", "motion": "stretches Ba–Se"}, {"frequency_cm-1": 129, "symmetry": "B1u (∥ c)", "relative_intensity": 73, "raman_active": false, "kinetic_energy": "Ba 44%, Se 42%", "motion": "stretches Ba–Se"}, {"frequency_cm-1": 129, "symmetry": "Au", "relative_intensity": null, "raman_active": false, "kinetic_energy": "Ba 47%, Se 35%, Te 18%", "motion": "stretches Ba–Se"}, {"frequency_cm-1": 131, "symmetry": "B1u (∥ c)", "relative_intensity": 10, "raman_active": false, "kinetic_energy": "Se 50%, Ba 36%", "motion": "stretches Ba–Se"}, {"frequency_cm-1": 134, "symmetry": "B2u (∥ b)", "relative_intensity": 95, "raman_active": false, "kinetic_energy": "S 94%", "motion": "stretches Ba–S"}, {"frequency_cm-1": 134, "symmetry": "B2g", "relative_intensity": null, "raman_active": true, "kinetic_energy": "Ba 100%"}, {"frequency_cm-1": 135, "symmetry": "Ag", "relative_intensity": null, "raman_active": true, "kinetic_energy": "Ba 100%"}, {"frequency_cm-1": 144, "symmetry": "Au", "relative_intensity": null, "raman_active": false, "kinetic_energy": "S 98%", "motion": "stretches Ba–S"}, {"frequency_cm-1": 155, "symmetry": "B2u (∥ b)", "relative_intensity": 2, "raman_active": false, "kinetic_energy": "S 77%, Se 17%", "motion": "stretches Ba–S"}, {"frequency_cm-1": 158, "symmetry": "B1u (∥ c)", "relative_intensity": 65, "raman_active": false, "kinetic_energy": "S 80%, Se 16%", "motion": "stretches Ba–S"}, {"frequency_cm-1": 166, "symmetry": "B3u (∥ a)", "relative_intensity": 53, "raman_active": false, "kinetic_energy": "S 79%, Se 18%", "motion": "stretches Ba–S"}, {"frequency_cm-1": 173, "symmetry": "B1u (∥ c)", "relative_intensity": 0, "raman_active": false, "kinetic_energy": "S 86%", "motion": "stretches Ba–S"}]}, "structure": {"cell": {"a": 9.42, "b": 9.427, "c": 13.33}, "sites": [["Ba", "8h", 0, 0.01, 0.747], ["Ba", "8i", 0.2448, 0.25, 0.5047], ["Te", "4c", 0.25, 0.25, 0.25], ["Se", "4a", 0, 0, 0], ["Se", "4d", 0.25, 0.25, 0.75], ["S", "4b", 0, 0, 0.5]], "relaxed_in": "r²SCAN+rVV10", "starting_structure": "a calculated one from the Alexandria database"}, "ground_state": {"method": "r²SCAN+rVV10", "program": "dft", "energy_above_hull_meV_per_atom": 32, "magnetic_order": "none"}, "notes_on_the_results": {"notes": ["The second strongest line, at 134 cm⁻¹, is 95% as strong as the strongest, so a small error could make them change places.", "The Born charges, as means over directions and each element's atoms, are 2.54 for Ba, −2.37 for Te, −2.56 for Se and −2.66 for S."]}, "run_times": {"this_property": ["r²SCAN+rVV10 finite-difference Γ-point phonons with their ground state (16 atoms, 3×3×3 k-mesh): 99 s on 16 vCPUs (AMD EPYC).", "r²SCAN DFPT permittivity and Born charges with their ground state (16 atoms, 3×3×3 k-mesh, further k-points of its own for the field's response): 54 s on 16 vCPUs (Intel Xeon).", "Together these used 41 vCPU-minutes."]}}